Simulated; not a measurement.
{"formula": "SrCa3Te4", "space_group": "Cmmm", "property": "lattice thermal conductivity", "of": {"temperature_K": 600}, "method": {"name": "the phonons' Boltzmann equation with three-phonon, four-phonon and isotope scattering, and wave-like tunnelling between branches, on forces from r²SCAN+rVV10", "program": "The DFT code, phono3py 4.13 and FourPhonon 1.3, with our own scripts for the force constants", "known_error": "In our test of r²SCAN near 300 K on 44 crystals that are bonded in three dimensions, it lay typically 13% above single crystals' measured values and 50% above polycrystals', and one in ten was off by a factor of 2."}, "notes": ["Sr and Ca are ordered here on sites with like surroundings, over which a real sample may mix them at random. The conductivity is the ordered model's. Scattering by disorder is left out, so the disordered alloy's may be several times lower, above all where it mixes unlike masses.", "The conductivity is a mean over directions, for the perfect lattice as it is at 0 K, whether or not that survives to this temperature.", "The force constants were fitted to the forces in 140 randomly displaced supercells, with Born charges found by perturbation theory with r²SCAN.", "The strongest bonds set the cubic forces' share, which says little of a loosely held atom.", "The carriers' medians are weighted by the heat that each mode carries, and that of the free path needn't be the product of the other two. These medians follow whichever modes still carry the heat, so more scattering can raise them.", "Branches are counted from the lowest at each wavevector.", "The phonons' mesh has 1,530 wavevectors, and a listed mode's share of the heat is that of all its equivalent wavevectors together. The modes nearest Γ also stand for the longer waves that the mesh misses, so their shares, and those of the lowest frequencies, depend on the mesh. The four-phonon rates are sampled at random, so the lifetime and share of a mode that is scattered mostly that way can be far off.", "Tunnelling between branches is in the conductivity, and is left out of the shares of the heat and of the medians.", "An element's sites are numbered in the order in which the structure lists them.", "Wavevectors q are in the reciprocal axes of the conventional cell. After ≡ comes the shortest equivalent one.", "The values leave out spin–orbit coupling.", "The remaining notes are on the crystal's structure and ground state.", "The gap in r²SCAN+rVV10 is typically 20 to 30% too narrow, by our tests.", "With spin–orbit coupling a gap in r²SCAN+rVV10 is usually too narrow, so it needn't be nearer the real one than the gap without."], "values": {"conductivity_W_per_m_K": 3.5, "conductivity_by_axis_W_per_m_K": {"a": 3.5, "b": 3.2, "c": 3.8}, "isotopically_pure_conductivity_W_per_m_K": 3.5, "conductivity_in_100_nm_grains_W_per_m_K": 2.3, "conductivity_by_axis_within_one_100_nm_grain_W_per_m_K": {"a": 2.4, "b": 2.2, "c": 2.4}, "frequency_below_which_heat_is_carried_in_100_nm_grains_cm-1": {"50%": 57, "90%": 97}, "percent_of_heat_by_the_lowest_three_branches_in_100_nm_grains": 61, "lattice_thermal_diffusivity_mm2_per_s": 2.8, "isochoric_heat_capacity_MJ_per_m3_K": 1.24, "heat_carriers": {"median_free_path_nm": 23, "median_speed_km_per_s": 2.0, "median_lifetime_ps": 10, "percent_of_heat_capacity_that_carries_half_the_heat": 2.2}, "frequency_below_which_heat_is_carried_cm-1": {"50%": 44, "90%": 89}, "percent_of_heat_by_frequency_cm-1": {"0 to 20": 24, "20 to 40": 21, "40 to 60": 23, "60 to 80": 17, "80 to 100": 9, "100 to 120": 3, "over 120": 3}, "percent_of_heat_by_branch": {"1": 41, "2": 19, "3": 14, "4": 5, "5": 4, "6": 2, "7 to 24": 15}, "modes_that_carry_the_most_heat": [{"branch": 1, "at": "q = (1/9, 1/5, 1/17)", "equivalent_wavevectors": 8, "frequency_cm-1": 16, "speed_km_per_s": 2.0, "lifetime_ps": 230, "percent_of_heat": 3.3}, {"branch": 1, "at": "q = (1/9, 0, 1/17)", "equivalent_wavevectors": 4, "frequency_cm-1": 12, "speed_km_per_s": 2.0, "lifetime_ps": 420, "percent_of_heat": 3.0}, {"branch": 1, "at": "q = (0, 0, 1/17)", "equivalent_wavevectors": 2, "frequency_cm-1": 9, "speed_km_per_s": 2.1, "lifetime_ps": 630, "percent_of_heat": 2.9}, {"branch": 1, "at": "q = (0, 1/5, 0)", "equivalent_wavevectors": 2, "frequency_cm-1": 11, "speed_km_per_s": 2.0, "lifetime_ps": 520, "percent_of_heat": 2.8}, {"branch": 1, "at": "q = (1/9, 0, 0)", "equivalent_wavevectors": 2, "frequency_cm-1": 8, "speed_km_per_s": 2.1, "lifetime_ps": 590, "percent_of_heat": 2.5}, {"branch": 2, "at": "q = (0, 1/5, 0)", "equivalent_wavevectors": 2, "frequency_cm-1": 11, "speed_km_per_s": 2.0, "lifetime_ps": 450, "percent_of_heat": 2.5}, {"branch": 2, "at": "q = (1/9, 0, 1/17)", "equivalent_wavevectors": 4, "frequency_cm-1": 12, "speed_km_per_s": 2.0, "lifetime_ps": 310, "percent_of_heat": 2.3}, {"branch": 1, "at": "q = (1/9, 2/5, 1/17)", "equivalent_wavevectors": 8, "frequency_cm-1": 24, "speed_km_per_s": 1.9, "lifetime_ps": 110, "percent_of_heat": 1.2}], "heat_capacity_weighted_anharmonic_linewidth_percent_of_frequency": 3.6, "that_linewidth_without_four_phonon_scattering_percent": 1.9, "cubic_forces_at_classical_thermal_displacements_percent_of_harmonic": 29, "four_phonon_percent_of_heat_carrying_phonons_scattering": 18, "tunnelling_percent_of_conductivity": 6}, "structure": {"cell": {"a": 9.095, "b": 12.858, "c": 4.545}, "sites": [["Sr", "2a", 0, 0, 0], ["Ca", "2b", 0.5, 0, 0], ["Ca", "4f", 0.25, 0.25, 0.5], ["Te", "4h", 0.2586, 0, 0.5], ["Te", "4i", 0, 0.2543, 0]], "relaxed_in": "r²SCAN+rVV10", "starting_structure": "a calculated one from the Alexandria database"}, "ground_state": {"method": "r²SCAN+rVV10", "program": "dft", "energy_above_hull_meV_per_atom": 9, "magnetic_order": "none"}, "notes_on_the_results": {"notes": ["The conductivity would be 25% higher without four-phonon scattering, and 1% lower in the relaxation-time approximation.", "Our own correction for the longest sound waves, which phono3py's mesh samples poorly, gives 8% of the conductivity.", "The grains' walls are taken to scatter every phonon. The conductivity in grains includes 0.20 W/(m K) of tunnelling, which was calculated again with the walls' scattering added to the modes' widths. The values by axis within one grain include tunnelling.", "Tunnelling isn't calculated again for the mean values without four-phonon scattering and with one isotope of each element, but is held at 0.20 W/(m K).", "By the fitted force constants, the lowest optical mode at Γ is 55 cm⁻¹, with 73% of its kinetic energy on Te (43% on Te2 and 30% on Te1), 14% on Ca (10% on Ca2) and 13% on Sr; and the lowest mode of the waves that double the cell, at the zone-boundary point q = (1, 0, 0) ≡ (0, 1, 0), is 41 cm⁻¹, moving the atoms mostly along c, with 66% of its kinetic energy on Te (66% on Te1) and 24% on Sr. A mode can be low because its atoms are heavy, so these shares needn't show which atom is held most loosely.", "A separate calculation of its harmonic spectrum, by frozen waves, found no imaginary mode at its own wavevectors."]}, "run_times": {"this_property": ["Drawing of randomly displaced supercells: 2 s on 4 vCPUs (AMD EPYC).", "r²SCAN+rVV10 single point, 114 runs: from 5 s (24 atoms, 12 k-points) to 31 s (40 atoms, 12 k-points) on 16 vCPUs (AMD EPYC), summing to 25 min.", "r²SCAN+rVV10 single point, 30 runs: from 19 s (24 atoms, 8 k-points) to 28 s (32 atoms, 4 k-points) on 4 vCPUs (AMD EPYC), summing to 12 min.", "r²SCAN DFPT permittivity and Born charges with their ground state (8 atoms, 54 k-points, further k-points of its own for the field's response): 34 s on 16 vCPUs (AMD EPYC).", "phono3py and FourPhonon, phonon Boltzmann transport with three-phonon scattering and randomly sampled four-phonon processes, after a fit of force constants to given forces (8 atoms, 1,530 three-phonon q-points): 3.8 min on 16 vCPUs (AMD EPYC).", "Together these used 8.5 vCPU-hours."]}}